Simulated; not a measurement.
{"series": "AlN with n Sr on cation sites and n Zr on cation sites, in a cell of 48 formula units, stress-free", "what_changes": "the number n", "about": "These values are gathered from the members' own records, and the series may have further members that aren't given here. A pair of members is compared in the methods that have both. The methods disagree on it if two put it in opposite orders, each by more than any stated margin, and it's otherwise too close to tell if one is within that margin. Signs are counted likewise. A percentage is null where the mean size is within the margin. Agreement between methods doesn't show that they're right.", "quantities": [{"quantity": "the rock salt phase's energy over the wurtzite phase's, in meV per formula unit", "methods_and_checks": ["DFT, from structures that the learned potential PET-MAD proposed. Each semilocal functional has its own relaxations, and any other method is a single point on those of r²SCAN+rVV10. Rock salt's cations are always quasi-random. The nearest checks against measurements follow, for r²SCAN+rVV10. The dopant's share past which rock salt is lower than wurtzite, against where it first appears in films: 33% off on 4 values (mark 25%). This missed our marks. It's 49% against 35 to 40% in AlScN, 37% against 58% in ZnMgO, and 19% against 30% in AlCrN."], "members": [{"member": "n = 0 (Al48N48)", "r²SCAN+rVV10": 300.9, "r²SCAN": 342.2, "PBEsol": 208.7, "LDA": 194.0, "HSE06": 290.4, "RPA@r²SCAN": 313.4}, {"member": "n = 2 (Al44Sr2Zr2N48)", "r²SCAN+rVV10": 364.9, "r²SCAN": 406.2, "PBEsol": 264.1, "LDA": 254.5, "HSE06": 355.9}, {"member": "n = 4 (Al40Sr4Zr4N48)", "r²SCAN+rVV10": 385.2, "r²SCAN": 422.7, "PBEsol": 287.9, "LDA": 281.0, "HSE06": 382.1}, {"member": "n = 6 (Al36Sr6Zr6N48)", "note": "No value, as the rock salt phase distorted past our own limit of 0.40 Å rms."}, {"member": "n = 8 (Al32Sr8Zr8N48)", "note": "No value, as the wurtzite phase had 1 of its 24 columns turn over."}, {"member": "n = 12 (Al24Sr12Zr12N48)", "note": "No value, as the rock salt phase distorted past our own limit of 0.40 Å rms."}], "agreement": {"margin": 2.0, "all methods": {"on_each_member's_sign": {"agree": 3, "disagree": 0}, "on_each_pair's_order": {"agree": 3, "disagree": 0}}, "r²SCAN against r²SCAN+rVV10": {"on_each_member's_sign": {"agree": 3, "disagree": 0}, "on_each_pair's_order": {"agree": 3, "disagree": 0}, "mean_difference": 40.0, "mean_absolute_difference_as_percent_of_the_mean_size": 11.4, "mean_absolute_difference_in_changes_between_members_as_percent_of_their_mean_size": 4.5}, "PBEsol against r²SCAN+rVV10": {"on_each_member's_sign": {"agree": 3, "disagree": 0}, "on_each_pair's_order": {"agree": 3, "disagree": 0}, "mean_difference": -96.8, "mean_absolute_difference_as_percent_of_the_mean_size": 27.6, "mean_absolute_difference_in_changes_between_members_as_percent_of_their_mean_size": 10.2}, "LDA against r²SCAN+rVV10": {"on_each_member's_sign": {"agree": 3, "disagree": 0}, "on_each_pair's_order": {"agree": 3, "disagree": 0}, "mean_difference": -107.0, "mean_absolute_difference_as_percent_of_the_mean_size": 30.6, "mean_absolute_difference_in_changes_between_members_as_percent_of_their_mean_size": 7.4}, "HSE06 against r²SCAN+rVV10": {"on_each_member's_sign": {"agree": 3, "disagree": 0}, "on_each_pair's_order": {"agree": 3, "disagree": 0}, "mean_difference": -7.53, "mean_absolute_difference_as_percent_of_the_mean_size": 2.2, "mean_absolute_difference_in_changes_between_members_as_percent_of_their_mean_size": 8.8}}}, {"quantity": "the wurtzite phase's gap, in eV", "methods_and_checks": ["DFT, from structures that the learned potential PET-MAD proposed. Each semilocal functional has its own relaxations, and any other method is a single point on those of r²SCAN+rVV10. The gap counts a defect's level. The nearest checks against measurements follow. The HSE06 gap, against AlScN, AlBN, AlYN and ZnMgO films: 12% off on 13 values (mark 10%); the changes are 39% off; 7 of 8 go the right way. This missed our marks."], "members": [{"member": "n = 0 (Al48N48)", "r²SCAN+rVV10": 4.89, "r²SCAN": 4.9, "PBEsol": 4.11, "LDA": 4.42, "HSE06": 5.63, "G₀W₀@r²SCAN": 6.42}, {"member": "n = 2 (Al44Sr2Zr2N48)", "r²SCAN+rVV10": 3.64, "r²SCAN": 3.65, "PBEsol": 3.07, "LDA": 3.15, "HSE06": 4.47}, {"member": "n = 4 (Al40Sr4Zr4N48)", "r²SCAN+rVV10": 2.48, "r²SCAN": 2.5, "PBEsol": 2.13, "LDA": 2.11, "HSE06": 3.3}, {"member": "n = 6 (Al36Sr6Zr6N48)", "r²SCAN+rVV10": 1.47, "r²SCAN": 1.51, "PBEsol": 1.21, "LDA": 1.16, "HSE06": 2.25}, {"member": "n = 8 (Al32Sr8Zr8N48)", "note": "No value, as the wurtzite phase had 1 of its 24 columns turn over."}, {"member": "n = 12 (Al24Sr12Zr12N48)", "r²SCAN+rVV10": 1.62, "r²SCAN": 1.65, "PBEsol": 1.31, "LDA": 1.26, "HSE06": 2.31}], "agreement": {"margin": 0.03, "all methods": {"on_each_member's_sign": {"agree": 5, "disagree": 0}, "on_each_pair's_order": {"agree": 10, "disagree": 0}}, "r²SCAN against r²SCAN+rVV10": {"on_each_member's_sign": {"agree": 5, "disagree": 0}, "on_each_pair's_order": {"agree": 10, "disagree": 0}, "mean_difference": 0.022, "mean_absolute_difference_as_percent_of_the_mean_size": 0.8, "mean_absolute_difference_in_changes_between_members_as_percent_of_their_mean_size": 0.9}, "PBEsol against r²SCAN+rVV10": {"on_each_member's_sign": {"agree": 5, "disagree": 0}, "on_each_pair's_order": {"agree": 10, "disagree": 0}, "mean_difference": -0.454, "mean_absolute_difference_as_percent_of_the_mean_size": 16.1, "mean_absolute_difference_in_changes_between_members_as_percent_of_their_mean_size": 14.7}, "LDA against r²SCAN+rVV10": {"on_each_member's_sign": {"agree": 5, "disagree": 0}, "on_each_pair's_order": {"agree": 10, "disagree": 0}, "mean_difference": -0.4, "mean_absolute_difference_as_percent_of_the_mean_size": 14.2, "mean_absolute_difference_in_changes_between_members_as_percent_of_their_mean_size": 5.3}, "HSE06 against r²SCAN+rVV10": {"on_each_member's_sign": {"agree": 5, "disagree": 0}, "on_each_pair's_order": {"agree": 10, "disagree": 0}, "mean_difference": 0.772, "mean_absolute_difference_as_percent_of_the_mean_size": 27.4, "mean_absolute_difference_in_changes_between_members_as_percent_of_their_mean_size": 4.1}}}, {"quantity": "the barrier to uniform reversal by the layered hexagonal structure, in meV per formula unit", "methods_and_checks": ["DFT, from structures that the learned potential PET-MAD proposed. Each semilocal functional has its own relaxations, and any other method is a single point on those of r²SCAN+rVV10. A barrier is its top over the starting state, so it leaves out the larger climb from any lower structure on the way. Barriers have no measured values. The nearest checks against measurements follow, for r²SCAN+rVV10. The steepest slope of a uniform reversal's energy against its polarisation, in stress-free cells, against alloy films' coercive fields: 4.0 times as large on 9 values (mark 50%). This missed our marks. In clamped AlScN it's 6 times. Films switch by nuclei and moving walls. That slope's relative changes, against those of coercive fields: the changes are 39% off; 12 of 14 go the right way. This met our marks."], "members": [{"member": "n = 0 (Al48N48)", "r²SCAN+rVV10": 226.2, "r²SCAN": 234.8, "PBEsol": 194.5, "LDA": 194.1, "HSE06": 223.6, "RPA@r²SCAN": 243.0}, {"member": "n = 2 (Al44Sr2Zr2N48)", "r²SCAN+rVV10": 239.5, "r²SCAN": 248.4, "PBEsol": 199.6, "LDA": 199.3, "HSE06": 234.8}, {"member": "n = 4 (Al40Sr4Zr4N48)", "r²SCAN+rVV10": 262.8, "r²SCAN": 271.1, "PBEsol": 216.3, "LDA": 216.5, "HSE06": 256.0}, {"member": "n = 6 (Al36Sr6Zr6N48)", "r²SCAN+rVV10": 211.4, "r²SCAN": 219.4, "PBEsol": 168.3, "LDA": 167.4, "HSE06": 203.7}, {"member": "n = 8 (Al32Sr8Zr8N48)", "note": "No value, as the wurtzite phase had 1 of its 24 columns turn over."}, {"member": "n = 12 (Al24Sr12Zr12N48)", "note": "Its own record lists a doubt. In r²SCAN, the reversed state of the route by the layered hexagonal structure had 1 of its 24 columns turn back.", "r²SCAN+rVV10": 191.0, "PBEsol": 154.2, "LDA": 150.1, "HSE06": 183.0}], "agreement": {"margin": 2.0, "all methods": {"on_each_member's_sign": {"agree": 5, "disagree": 0}, "on_each_pair's_order": {"agree": 10, "disagree": 0}}, "PBEsol against r²SCAN+rVV10": {"on_each_member's_sign": {"agree": 5, "disagree": 0}, "on_each_pair's_order": {"agree": 10, "disagree": 0}, "mean_difference": -39.6, "mean_absolute_difference_as_percent_of_the_mean_size": 17.5, "mean_absolute_difference_in_changes_between_members_as_percent_of_their_mean_size": 20.9}, "LDA against r²SCAN+rVV10": {"on_each_member's_sign": {"agree": 5, "disagree": 0}, "on_each_pair's_order": {"agree": 10, "disagree": 0}, "mean_difference": -40.7, "mean_absolute_difference_as_percent_of_the_mean_size": 18.0, "mean_absolute_difference_in_changes_between_members_as_percent_of_their_mean_size": 18.8}, "HSE06 against r²SCAN+rVV10": {"on_each_member's_sign": {"agree": 5, "disagree": 0}, "on_each_pair's_order": {"agree": 10, "disagree": 0}, "mean_difference": -5.96, "mean_absolute_difference_as_percent_of_the_mean_size": 2.6, "mean_absolute_difference_in_changes_between_members_as_percent_of_their_mean_size": 8.0}, "r²SCAN against r²SCAN+rVV10": {"on_each_member's_sign": {"agree": 4, "disagree": 0}, "on_each_pair's_order": {"agree": 6, "disagree": 0}, "mean_difference": 8.45, "mean_absolute_difference_as_percent_of_the_mean_size": 3.6, "mean_absolute_difference_in_changes_between_members_as_percent_of_their_mean_size": 1.8}}}, {"quantity": "the barrier on the lowest free path found, in meV per formula unit", "methods_and_checks": ["DFT, from structures that the learned potential PET-MAD proposed. Each semilocal functional has its own relaxations, and any other method is a single point on those of r²SCAN+rVV10. A barrier is its top over the starting state, so it leaves out the larger climb from any lower structure on the way. On a free path the rows of atoms needn't reverse in step, so its barrier depends on the cell's size. The main method is r²SCAN+rVV10. The other methods have only the saddle that is highest in the main one. Barriers have no measured values. The nearest checks against measurements follow, for r²SCAN+rVV10. The steepest slope of a uniform reversal's energy against its polarisation, in stress-free cells, against alloy films' coercive fields: 4.0 times as large on 9 values (mark 50%). This missed our marks. In clamped AlScN it's 6 times. Films switch by nuclei and moving walls. That slope's relative changes, against those of coercive fields: the changes are 39% off; 12 of 14 go the right way. This met our marks."], "members": [{"member": "n = 0 (Al48N48)", "r²SCAN+rVV10": 95.0, "r²SCAN": 91.4, "PBEsol": 92.5, "LDA": 96.0, "HSE06": 92.0}, {"member": "n = 2 (Al44Sr2Zr2N48)", "r²SCAN+rVV10": 77.3, "r²SCAN": 74.0, "PBEsol": 75.5, "LDA": 78.4, "HSE06": 74.3}, {"member": "n = 4 (Al40Sr4Zr4N48)", "r²SCAN+rVV10": 74.2, "r²SCAN": 71.7, "PBEsol": 71.0, "LDA": 74.1, "HSE06": 71.3}, {"member": "n = 6 (Al36Sr6Zr6N48)", "r²SCAN+rVV10": 41.5, "r²SCAN": 37.4, "PBEsol": 45.3, "LDA": 47.1, "HSE06": 37.4}, {"member": "n = 8 (Al32Sr8Zr8N48)", "note": "No value, as the wurtzite phase had 1 of its 24 columns turn over."}, {"member": "n = 12 (Al24Sr12Zr12N48)", "note": "Its own record lists a doubt. In PET-MAD the free path passes through a structure 20 meV per formula unit below both polar states. The barrier that is given counts from the start, and the climb out of that structure is larger.", "r²SCAN+rVV10": 15.1, "r²SCAN": 12.9, "PBEsol": 14.4, "LDA": 15.1, "HSE06": 11.6}], "agreement": {"margin": 2.0, "all methods": {"on_each_member's_sign": {"agree": 5, "disagree": 0}, "on_each_pair's_order": {"agree": 10, "disagree": 0}}, "r²SCAN against r²SCAN+rVV10": {"on_each_member's_sign": {"agree": 5, "disagree": 0}, "on_each_pair's_order": {"agree": 10, "disagree": 0}, "mean_difference": -3.14, "mean_absolute_difference_as_percent_of_the_mean_size": 5.2, "mean_absolute_difference_in_changes_between_members_as_percent_of_their_mean_size": 2.5}, "PBEsol against r²SCAN+rVV10": {"on_each_member's_sign": {"agree": 5, "disagree": 0}, "on_each_pair's_order": {"agree": 10, "disagree": 0}, "mean_difference": -0.88, "mean_absolute_difference_as_percent_of_the_mean_size": 4.0, "mean_absolute_difference_in_changes_between_members_as_percent_of_their_mean_size": 8.1}, "LDA against r²SCAN+rVV10": {"on_each_member's_sign": {"agree": 5, "disagree": 0}, "on_each_pair's_order": {"agree": 10, "disagree": 0}, "mean_difference": 1.52, "mean_absolute_difference_as_percent_of_the_mean_size": 2.6, "mean_absolute_difference_in_changes_between_members_as_percent_of_their_mean_size": 6.4}, "HSE06 against r²SCAN+rVV10": {"on_each_member's_sign": {"agree": 5, "disagree": 0}, "on_each_pair's_order": {"agree": 10, "disagree": 0}, "mean_difference": -3.3, "mean_absolute_difference_as_percent_of_the_mean_size": 5.4, "mean_absolute_difference_in_changes_between_members_as_percent_of_their_mean_size": 1.5}}}, {"quantity": "the polarisation that reverses by the layered hexagonal structure, in μC/cm²", "methods_and_checks": ["DFT, from structures that the learned potential PET-MAD proposed. Each semilocal functional has its own relaxations, and any other method is a single point on those of r²SCAN+rVV10. The nearest checks against measurements follow, for r²SCAN+rVV10. The polarisation, against the remanent one of AlScN, AlBN, AlYN, AlGdN, GaScN and ZnMgO films: 7% off on 15 values (mark 10%); the changes are 37% off; 6 of 6 go the right way. This met our marks."], "members": [{"member": "n = 0 (Al48N48)", "r²SCAN+rVV10": 135.0, "r²SCAN": 134.7, "PBEsol": 133.8, "LDA": 136.0}, {"member": "n = 2 (Al44Sr2Zr2N48)", "r²SCAN+rVV10": 128.0, "r²SCAN": 127.8, "PBEsol": 126.9, "LDA": 128.9}, {"member": "n = 4 (Al40Sr4Zr4N48)", "r²SCAN+rVV10": 123.1, "r²SCAN": 122.9, "PBEsol": 122.1, "LDA": 123.9}, {"member": "n = 6 (Al36Sr6Zr6N48)", "r²SCAN+rVV10": 117.8, "r²SCAN": 117.7, "PBEsol": 116.8, "LDA": 118.5}, {"member": "n = 8 (Al32Sr8Zr8N48)", "note": "No value, as the wurtzite phase had 1 of its 24 columns turn over."}, {"member": "n = 12 (Al24Sr12Zr12N48)", "note": "Its own record lists a doubt. In r²SCAN, the reversed state of the route by the layered hexagonal structure had 1 of its 24 columns turn back.", "r²SCAN+rVV10": 95.1, "PBEsol": 94.4, "LDA": 94.8}], "agreement": {"margin": 0.3, "all methods": {"on_each_member's_sign": {"agree": 5, "disagree": 0}, "on_each_pair's_order": {"agree": 10, "disagree": 0}}, "PBEsol against r²SCAN+rVV10": {"on_each_member's_sign": {"agree": 5, "disagree": 0}, "on_each_pair's_order": {"agree": 10, "disagree": 0}, "mean_difference": -1.0, "mean_absolute_difference_as_percent_of_the_mean_size": 0.8, "mean_absolute_difference_in_changes_between_members_as_percent_of_their_mean_size": 1.2}, "LDA against r²SCAN+rVV10": {"on_each_member's_sign": {"agree": 5, "disagree": 0}, "on_each_pair's_order": {"agree": 10, "disagree": 0}, "mean_difference": 0.62, "mean_absolute_difference_as_percent_of_the_mean_size": 0.6, "mean_absolute_difference_in_changes_between_members_as_percent_of_their_mean_size": 3.1}, "r²SCAN against r²SCAN+rVV10": {"on_each_member's_sign": {"agree": 4, "disagree": 0}, "on_each_pair's_order": {"agree": 6, "disagree": 0}, "mean_difference": -0.2, "mean_absolute_difference_as_percent_of_the_mean_size": 0.2, "mean_absolute_difference_in_changes_between_members_as_percent_of_their_mean_size": 1.1}}}]}